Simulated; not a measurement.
{"material": "amorphous SiO₂/largely crystalline HfO₂ with an oxide layer of 75% Ti and 25% Y", "family": "dipole layers between amorphous silica and largely crystalline hafnia", "design": {"dopant": "Ti", "codopant": "Y", "share": 25}, "added_cations_1e14_per_cm2": {"Ti": 5.44, "Y": 1.81}, "method": "Learned potentials made this structure. NEP89 quenched the two films, and PET-MAD relaxed them, and then, with every mass set to 25 u, melted the middle of the stack at 5000 K, held it at 3200 K for 4.5 ps, cooled it to 1400 K in 9 ps and then to 100 K, and relaxed it. r²SCAN at 500 eV (PAW, Γ point, dipole correction) then relaxed it for up to 12 steps, towards 0.12 eV/Å. Atoms tagged 0 stayed where the potentials put them, and those tagged 2 moved as one body. The undoped stacks' and crystalline oxides' values were calculated beforehand in the DFT code, with the same PAW files. A threshold shift is the vacuum step of a blank, which is the same stack with a layer of HfO₂, less this stack's.", "check_against_measurements": "This method missed its check: for six elements, differences between mean shifts were 0.32 V off, where 0.25 was allowed and predicting no change gives 0.44. That supports a large change's direction, and not its size. The other quantities are unchecked. Measured with Ti alone, in other stacks: about +0.25 V for 1 nm of its oxide (Maeng et al., Applied Physics Letters 96, 082905, 2010). Measured with Y alone, in other stacks: −0.14 V for 0.1 nm of its oxide, and −0.22 V for 0.7 nm (Zheng et al., IEEE Transactions on Electron Devices, 2022).", "limits": "There is no silicon channel, gate metal or fixed charge, and the layer was put at the interface by hand. The potentials have no explicit long-range electrostatics. PET-MAD's energies favour large dipoles more than r²SCAN's do, so it probably exaggerates differences between layers. The slab's free faces can set its gap. The melt's height is fixed by an assumed volume for each oxide, which the added thickness mostly repeats.", "note": "This is one small glass. Its step scatters from glass to glass by 0.6 to 1.2 V, depending on the layer, so only the mean of many is a prediction. A state's shares are as the DFT code divides it among the atoms, and another division would give other shares.", "zero_of_the_shifts": "The blank only adds HfO₂ to HfO₂, which should shift nothing, yet its vacuum step lies 0.26 ± 0.05 V from that of the stack with no layer, for an unknown cause. So the zero of these shifts is unsure by about that much, and those from the blank were mostly more negative than the measured ones. This layer's mean shift is negative from the blank and positive from the stack with no layer, so the calculation doesn't show which way it moves a threshold.", "threshold_shift_of_all_cells_V": {"mean": -0.105, "standard_error": 0.063, "cells": 127, "mean_from_the_stack_with_no_layer": 0.158}, "r2SCAN": {"vacuum_step_hafnia_less_silica_eV": -0.721, "slab_gap_eV": 3.359, "highest_filled_state_shares": {"O": 0.95, "Si": 0.0, "Hf": 0.04, "Ti": 0.01, "Y": 0.0}, "lowest_empty_state_shares": {"O": 0.2, "Si": 0.01, "Hf": 0.01, "Ti": 0.78, "Y": 0.01}, "threshold_shift_V": -0.675, "largest_force_left_eV_per_angstrom": 0.093, "dopants": {"Ti": {"effective_coordination_number": 3.99, "oxygen_bond_angstrom": 1.829, "share_of_its_oxygens_on_Si": 0.33, "share_of_its_oxygens_on_Hf": 0.38}, "Y": {"effective_coordination_number": 4.84, "oxygen_bond_angstrom": 2.242, "share_of_its_oxygens_on_Si": 0.3, "share_of_its_oxygens_on_Hf": 0.4}}, "Si_O_Si_bridges": 43, "oxygens_on_one_Si": 10, "O_O_bonds": 0}, "structure_from_the_learned_potentials": {"cell_angstrom": [10.5, 10.5, 29.0], "elements": "O O Si O Si O O O O O Si Si O O O O O O O Si O O Si O O O O O Si O O O O Si O Si O Si O O Si O O O Si O O O Si O Si Si Si Si Si O O O O O O O O O Si Si Si Si O Si O Si O O O Hf O O O O O O O Hf Hf O O O O O Hf Hf O O O O O O Hf Hf O O Hf O Hf O O Hf Hf O Hf Hf O O Hf O Hf O O Hf O O O O O O Hf O Hf O O Hf O O O Hf O Hf Hf O O Hf Hf O Ti O O O O O O Y O O O Ti Ti Ti O Ti O Y O Ti O O O", "tags": "11101100100001111100010011001010101110101001101101000000001100000111111121221212111222211121221111211111122112211222122221212222112211121122211211111111111111111111111", "positions_angstrom": [[0.838, 5.292, 11.731], [10.221, 4.553, 9.481], [1.239, 0.664, 9.296], [2.556, 7.418, 8.715], [2.758, 1.825, 11.829], [9.9, 4.654, 15.596], [2.048, 0.667, 7.888], [3.734, 3.728, 5.954], [1.303, 9.617, 9.835], [0.396, 8.59, 7.67], [4.088, 7.032, 8.365], [5.14, 9.681, 6.835], [4.251, 5.845, 7.277], [3.901, 0.637, 11.83], [2.322, 1.835, 13.408], [6.97, 4.208, 12.485], [0.269, 7.19, 9.943], [9.307, 6.596, 13.78], [7.866, 5.01, 7.565], [4.957, 4.532, 6.639], [5.914, 10.472, 8.037], [8.151, 0.011, 9.417], [1.022, 4.642, 8.528], [4.654, 8.32, 7.575], [8.675, 2.162, 10.872], [6.382, 8.852, 10.178], [7.579, 8.41, 7.866], [7.849, 2.363, 8.305], [8.358, 4.489, 16.227], [9.134, 9.117, 5.793], [9.712, 3.511, 12.963], [1.551, 3.405, 7.616], [7.007, 4.425, 9.901], [1.189, 8.236, 9.018], [5.712, 10.406, 13.598], [10.246, 5.783, 10.567], [4.584, 8.499, 12.012], [7.139, 3.821, 8.385], [3.3, 5.995, 11.955], [9.204, 5.132, 5.422], [2.449, 4.886, 11.225], [6.347, 9.361, 5.76], [3.873, 10.435, 6.162], [2.239, 4.943, 9.59], [4.371, 9.936, 12.859], [7.524, 7.031, 5.679], [6.435, 6.573, 11.626], [1.812, 1.508, 10.548], [2.306, 0.413, 6.304], [3.062, 3.419, 11.579], [7.704, 5.474, 6.017], [7.001, 9.549, 8.86], [0.225, 5.644, 5.81], [2.143, 3.384, 6.074], [7.676, 8.526, 6.24], [5.615, 3.677, 7.856], [6.231, 4.824, 5.61], [2.024, 1.841, 5.571], [4.816, 6.824, 9.759], [10.288, 1.298, 8.952], [0.423, 7.21, 5.354], [0.58, 5.734, 7.404], [1.295, 9.807, 5.639], [1.266, 4.502, 5.245], [0.193, 8.676, 6.079], [5.532, 7.7, 10.922], [7.275, 5.227, 11.28], [8.747, 1.501, 9.395], [8.806, 5.795, 11.24], [9.115, 2.118, 12.442], [7.725, 1.857, 13.375], [6.799, 3.219, 13.749], [9.234, 6.849, 21.92], [3.249, 9.48, 13.954], [7.484, 9.602, 23.694], [5.737, 8.313, 23.314], [3.952, 0.25, 20.017], [2.238, 4.329, 21.73], [4.153, 7.173, 15.312], [3.988, 1.919, 23.752], [0.818, 0.41, 15.737], [3.034, 3.928, 15.505], [5.266, 2.795, 13.986], [9.24, 3.07, 23.318], [0.486, 0.485, 22.22], [5.742, 4.321, 21.733], [0.49, 1.919, 23.747], [8.92, 9.95, 14.6], [0.511, 0.272, 20.062], [7.54, 2.894, 19.803], [9.235, 8.314, 23.312], [9.217, 9.529, 19.552], [3.981, 9.603, 23.688], [7.485, 7.161, 23.74], [3.935, 4.952, 19.999], [4.107, 9.492, 16.773], [3.901, 8.193, 19.697], [8.372, 3.423, 17.48], [7.486, 5.73, 22.214], [7.365, 1.518, 18.262], [7.579, 0.248, 20.054], [5.901, 7.861, 17.921], [5.706, 9.155, 19.635], [5.885, 0.065, 18.225], [2.334, 9.34, 19.726], [3.983, 7.163, 23.74], [3.986, 4.358, 23.686], [2.128, 4.18, 19.577], [0.681, 1.459, 18.181], [0.481, 9.604, 23.684], [3.984, 5.732, 22.214], [0.42, 6.869, 18.351], [7.489, 5.469, 20.133], [7.49, 1.917, 23.755], [3.986, 0.485, 22.226], [0.488, 4.36, 23.681], [7.499, 6.658, 18.402], [5.74, 9.572, 21.735], [2.236, 6.851, 21.916], [5.74, 3.067, 23.32], [2.239, 1.599, 21.932], [5.43, 2.54, 18.355], [5.736, 6.845, 21.924], [1.385, 5.566, 14.441], [2.233, 9.575, 21.73], [9.238, 4.324, 21.73], [2.239, 3.071, 23.316], [5.739, 1.596, 21.939], [4.079, 1.076, 18.013], [3.608, 1.315, 16.031], [9.236, 1.6, 21.934], [7.487, 0.482, 22.227], [2.65, 2.415, 18.74], [7.545, 8.205, 19.818], [7.061, 1.113, 16.155], [2.235, 8.315, 23.309], [0.596, 5.53, 20.103], [5.791, 4.154, 19.551], [0.485, 5.734, 22.208], [7.49, 4.358, 23.688], [9.23, 9.574, 21.733], [9.138, 4.106, 19.617], [2.232, 9.477, 15.986], [0.486, 7.164, 23.736], [7.133, 0.08, 14.778], [10.14, 0.895, 12.672], [9.343, 5.625, 18.326], [6.088, 5.282, 18.062], [7.887, 6.08, 16.344], [0.27, 2.972, 19.48], [0.564, 8.264, 19.728], [8.96, 7.872, 15.496], [9.215, 8.116, 17.813], [9.283, 0.595, 18.121], [0.834, 2.836, 16.726], [10.25, 5.156, 13.716], [3.59, 2.464, 14.685], [1.382, 4.398, 16.15], [2.117, 10.438, 17.964], [0.127, 10.388, 14.156], [7.429, 3.884, 15.054], [2.789, 7.165, 13.666], [1.702, 5.245, 17.781], [5.246, 8.209, 16.257], [1.374, 7.94, 16.895], [6.846, 8.792, 15.442], [0.878, 8.737, 14.299]]}, "structure_after_r2SCAN": {"cell_angstrom": [10.5, 10.5, 29.0], "elements": "O O Si O Si O O O O O Si Si O O O O O O O Si O O Si O O O O O Si O O O O Si O Si O Si O O Si O O O Si O O O Si O Si Si Si Si Si O O O O O O O O O Si Si Si Si O Si O Si O O O Hf O O O O O O O Hf Hf O O O O O Hf Hf O O O O O O Hf Hf O O Hf O Hf O O Hf Hf O Hf Hf O O Hf O Hf O O Hf O O O O O O Hf O Hf O O Hf O O O Hf O Hf Hf O O Hf Hf O Ti O O O O O O Y O O O Ti Ti Ti O Ti O Y O Ti O O O", "tags": "11101100100001111100010011001010101110101001101101000000001100000111111121221212111222211121221111211111122112211222122221212222112211121122211211111111111111111111111", "positions_angstrom": [[0.895, 5.282, 11.674], [10.232, 4.537, 9.48], [1.24, 0.661, 9.286], [2.556, 7.418, 8.715], [2.819, 1.826, 11.76], [10.102, 4.561, 15.471], [2.048, 0.667, 7.888], [3.734, 3.728, 5.954], [1.303, 9.618, 9.836], [0.396, 8.59, 7.67], [4.088, 7.032, 8.365], [5.14, 9.681, 6.835], [4.251, 5.845, 7.277], [3.96, 0.633, 11.727], [2.398, 1.821, 13.336], [7.062, 4.173, 12.46], [0.273, 7.19, 9.932], [9.517, 6.536, 13.662], [7.866, 5.01, 7.565], [4.957, 4.532, 6.639], [5.914, 10.472, 8.037], [8.157, 0.006, 9.403], [1.022, 4.642, 8.528], [4.654, 8.32, 7.575], [8.725, 2.159, 10.826], [6.415, 8.83, 10.176], [7.579, 8.41, 7.866], [7.849, 2.363, 8.305], [8.564, 4.411, 16.104], [9.134, 9.117, 5.793], [9.843, 3.457, 12.864], [1.551, 3.405, 7.616], [7.011, 4.422, 9.894], [1.189, 8.236, 9.018], [5.86, 10.341, 13.396], [10.262, 5.78, 10.552], [4.579, 8.472, 11.926], [7.139, 3.821, 8.385], [3.356, 6.016, 11.823], [9.204, 5.132, 5.422], [2.498, 4.878, 11.16], [6.347, 9.361, 5.76], [3.873, 10.435, 6.162], [2.267, 4.941, 9.538], [4.462, 9.931, 12.743], [7.524, 7.031, 5.679], [6.451, 6.546, 11.629], [1.841, 1.529, 10.5], [2.306, 0.413, 6.304], [3.122, 3.422, 11.518], [7.704, 5.474, 6.017], [7.001, 9.549, 8.86], [0.225, 5.644, 5.81], [2.143, 3.384, 6.074], [7.676, 8.526, 6.24], [5.615, 3.677, 7.856], [6.231, 4.824, 5.61], [2.024, 1.841, 5.571], [4.872, 6.792, 9.716], [10.294, 1.277, 8.908], [0.423, 7.21, 5.354], [0.58, 5.734, 7.404], [1.295, 9.807, 5.639], [1.266, 4.502, 5.245], [0.193, 8.676, 6.079], [5.564, 7.661, 10.89], [7.308, 5.211, 11.27], [8.759, 1.49, 9.364], [8.82, 5.809, 11.198], [9.249, 2.062, 12.361], [7.872, 1.792, 13.296], [6.937, 3.138, 13.687], [9.473, 6.709, 21.723], [3.364, 9.515, 13.867], [7.724, 9.462, 23.497], [5.976, 8.173, 23.117], [4.186, 0.115, 19.82], [2.478, 4.189, 21.534], [4.326, 7.129, 15.112], [4.227, 1.779, 23.556], [0.962, 0.303, 15.616], [3.302, 3.887, 15.391], [5.419, 2.666, 13.89], [9.48, 2.93, 23.121], [0.725, 0.345, 22.023], [5.981, 4.181, 21.537], [0.729, 1.779, 23.55], [9.086, 9.903, 14.447], [0.742, 0.155, 19.861], [7.766, 2.774, 19.63], [9.474, 8.174, 23.116], [9.445, 9.416, 19.36], [4.221, 9.463, 23.491], [7.725, 7.022, 23.544], [4.17, 4.826, 19.805], [4.33, 9.402, 16.615], [4.121, 8.068, 19.499], [8.607, 3.32, 17.332], [7.725, 5.59, 22.017], [7.59, 1.404, 18.099], [7.821, 0.134, 19.866], [6.12, 7.751, 17.741], [5.92, 9.035, 19.444], [6.125, -0.043, 18.054], [2.556, 9.215, 19.538], [4.222, 7.024, 23.543], [4.225, 4.219, 23.489], [2.36, 4.064, 19.389], [0.897, 1.347, 17.987], [0.721, 9.465, 23.488], [4.224, 5.592, 22.017], [0.644, 6.754, 18.169], [7.722, 5.355, 19.936], [7.729, 1.777, 23.558], [4.226, 0.345, 22.029], [0.727, 4.22, 23.485], [7.716, 6.557, 18.223], [5.979, 9.432, 21.539], [2.476, 6.712, 21.719], [5.98, 2.928, 23.124], [2.478, 1.46, 21.735], [5.657, 2.436, 18.163], [5.975, 6.706, 21.727], [1.593, 5.468, 14.303], [2.473, 9.435, 21.533], [9.478, 4.184, 21.534], [2.478, 2.931, 23.119], [5.978, 1.456, 21.742], [4.316, 0.977, 17.858], [3.744, 1.206, 15.894], [9.476, 1.46, 21.737], [7.727, 0.342, 22.03], [2.878, 2.296, 18.576], [7.774, 8.1, 19.629], [7.22, 1.028, 15.974], [2.474, 8.176, 23.113], [0.825, 5.412, 19.909], [6.02, 4.044, 19.352], [0.724, 5.594, 22.012], [7.73, 4.218, 23.492], [9.469, 9.435, 21.537], [9.362, 3.993, 19.424], [2.44, 9.416, 15.856], [0.726, 7.024, 23.539], [7.29, 0.009, 14.595], [10.282, 0.845, 12.538], [9.567, 5.52, 18.126], [6.328, 5.166, 17.864], [8.105, 6.009, 16.175], [0.494, 2.869, 19.261], [0.795, 8.138, 19.548], [9.125, 7.831, 15.339], [9.449, 8.025, 17.63], [9.502, 0.482, 17.928], [1.083, 2.726, 16.517], [10.43, 5.075, 13.629], [3.739, 2.383, 14.58], [1.62, 4.304, 15.987], [2.339, 10.339, 17.793], [0.3, 10.316, 14.018], [7.58, 3.797, 14.981], [2.891, 7.155, 13.549], [1.931, 5.138, 17.612], [5.444, 8.11, 16.085], [1.631, 7.833, 16.733], [7.021, 8.722, 15.253], [1.028, 8.657, 14.15]]}, "run_times": ["melt and quench of 2 cells with the learned potential PET-MAD, 64 runs (167 atoms): 3,027 to 7,310 s each on 4 vCPUs (AMD EPYC, Intel Xeon).", "r²SCAN relaxation, 128 runs (167 atoms): 113 to 884 s each on 16 vCPUs (AMD EPYC, Intel Xeon).", "HSE06 single point, 4 runs (167 atoms): 478 to 940 s each on 16 vCPUs (AMD EPYC, Intel Xeon)."]}